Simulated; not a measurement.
{"formula": "Cu2CrCl6", "space_group": "P-1", "property": "magnetic ground state among collinear orders", "method": {"name": "r²SCAN+U+rVV10 (U = 3 eV on Cu and 1 eV on Cr)", "program": "dft", "known_error": "On oxides and halides with a U in our tests, it told rightly whether a magnet has a net moment or is an antiferromagnet in 158 of 184, missed measured ordered moments by 0.3 μB on average, and gave an order to 10 of 11 that really have none. Its competing phases and elements may have used any of our builds. Put on one zero, their energies agreed within 0.13 meV per atom in nine of ten, but about one magnetic run in fifty ended in another state."}, "notes": ["The moments are spins alone, and a site's is that within a sphere whose radius is about 0.4 of its atom's shortest bond.", "A label such as Cl1 counts that element's sites, in the structure's order."], "caution": "Some of these results are doubtful; see the notes after them.", "values": {"magnetic_order": "antiferromagnetic", "kind_of_order_is_decided_in_this_method": false, "net_moment_μB_per_formula_unit": 0.0, "site_moments_μB": {"Cu": [0.32, -0.32], "Cr": [2.72, -2.72], "Cl1": [0.03, -0.03], "Cl3": [0.09, -0.09]}, "list_of_orders": [{"order": "the ground state's order (spins opposed in all of the Cr–Cr pairs at 6.01 Å, none at 6.65 Å and all at 6.69 Å)", "energy_meV_per_magnetic_atom": -22}, {"order": "parallel spins on Cr with Cu opposed", "energy_meV_per_magnetic_atom": -21}, {"order": "spins opposed in all of the Cr–Cr pairs at 6.01 Å, all at 6.65 Å and none at 6.69 Å", "energy_meV_per_magnetic_atom": -16.9}, {"order": "spins opposed in none of the Cr–Cr pairs at 6.01 Å, all at 6.65 Å and all at 6.69 Å", "energy_meV_per_magnetic_atom": -13.2}, {"order": "parallel spins", "energy_meV_per_magnetic_atom": 0}]}, "structure": {"cell": {"a": 6.01, "b": 6.016, "c": 6.65, "alpha": 116.55, "beta": 90.67, "gamma": 116.93}, "sites": [["Cu", "2i", 0.3294, 0.6715, 0.0001], ["Cr", "1a", 0, 0, 0], ["Cl", "2i", 0.1006, 0.8567, 0.2454], ["Cl", "2i", 0.2282, 0.8223, 0.757], ["Cl", "2i", 0.3882, 0.4611, 0.2161]], "relaxed_in": "r²SCAN+U+rVV10 (U = 3 eV on Cu and 1 eV on Cr)", "starting_structure": "a calculated one, made by putting other elements into a structure from the Materials Project or the Crystallography Open Database and relaxing it with the learned potential PET-OMat"}, "ground_state": {"method": "r²SCAN+U+rVV10", "program": "dft", "energy_above_hull_meV_per_atom": 23}, "notes_on_the_results": {"notes": ["By their coarse meshes of k-points, the list's energies can be several meV off.", "The crystal's relaxation began in space group R-3 with 9 atoms in the primitive cell, and didn't keep that symmetry.", "The magnetic order is undecided, since the lowest states are too close to rank with confidence. One of them has a net moment of 2.0 μB per formula unit, and the values are for another. Spins are opposed in all of the Cr–Cr pairs at 6.01 Å and in none at 6.29 Å. The spins form alternating (1 −1 0) layers, 4.9 Å apart.", "This is the lowest state found from 23 collinear starts. The list's distances and energies, per Cr, are from rougher runs with fewer k-points, on the structure relaxed from parallel spins. With the two compared states relaxed and with the full k-points, this state lies 0.9 meV per Cr below the state whose large Cr spins are parallel. The list leaves out further states, from −7.2 up.", "The electrons with a U may settle in several states, and this is the lowest that a search found in this cell. A run that starts from free atoms' orbitals, with high parallel spins, ends instead in another metallic state. That lies 12 meV per atom above the lowest state that a search of the orbitals finds, with both on a starting guess that a learned potential had relaxed and DFT hadn't.", "The crystal comes out as a metal with its U, which suits insulators: a U favours moments, and an order of charges or orbitals that would open a gap can be missed."]}}